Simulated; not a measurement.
{"formula": "Y5Ge2Bi", "space_group": "I4/mcm", "property": "relaxed structure and formation energy", "method": {"name": "r²SCAN", "program": "our DFT code", "known_error": "On alloys and other crystals with few anions or none in our tests, it missed measured formation enthalpies by 0.05 eV per atom and volumes by 1.5% on average. Its competing phases and elements may have used any of our builds. Put on one zero, their energies agreed within 0.13 meV per atom in nine of ten, but about one magnetic run in fifty ended in another state."}, "notes": ["A learned potential took the relaxation's first steps, and DFT finished it. No distortion of lower symmetry was looked for, except any that an order of spins or orbitals brings, so the crystal may be unstable against one.", "The values with spin–orbit coupling rest on a further run, with no atom moved and the spins started along c. All the others leave it out. In our tests on six compounds, our DFT code and VASP differed by 0.01 eV per atom on average in the coupling's effect on the formation energy.", "The hull is built from a list of measured and predicted phases of these elements, in the same method. Most of those were relaxed by a learned potential and then loosely by DFT, which in a few left the potential's cell as it was.", "In our tests the cohesive energies of 22 transition metals missed by 0.4 eV per atom on average, and a compound carries its elements' errors in proportion.", "Without spin–orbit coupling, which lowers free atoms of Tl, Pb, Bi and Po, the cohesive energy is too high.", "The states at the Fermi level are averaged over about 0.1 eV.", "A label such as Y1 counts that element's sites, in the structure's order.", "The formation energy is relative to hcp Y (ferromagnetic in r²SCAN, unlike the real metal; the moments lower that metal by about 40 meV per Y atom), diamond Ge and rhombohedral Bi.", "Our list of phases has no other structure of this formula, so none was compared."], "caution": "Some of these results are doubtful; see the notes after them.", "values": {"formation_energy_eV_per_atom": -0.882, "energy_above_hull_meV_per_atom": 36, "cohesive_energy_eV_per_atom": 4.71, "band_gap_eV": 0.0, "states_at_fermi_level_per_eV_per_atom": 0.64, "unenhanced_sommerfeld_coefficient_mJ_per_K2_per_mol_of_atoms": 1.51, "density_g_per_cm3": 6.2, "volume_Å3_per_atom": 26.76, "magnetic_order": "ferromagnetic", "kind_of_order_is_decided_in_this_method": true, "net_moment_μB_per_formula_unit": 1.89, "formation_energy_with_spin_orbit_eV_per_atom": -0.87, "band_gap_with_spin_orbit_eV": 0.0, "states_at_fermi_level_with_spin_orbit_per_eV_per_atom": 0.65, "dimensions_of_bonding": 3, "is_polar": false, "nearest_neighbours_Å": {"Y–Ge": 2.89, "Y–Bi": 3.35}, "neighbours": {"Y1": "4 Ge at 3.01 Å, 2 Bi at 3.41 Å and 8 Y at 3.55 Å", "Y2": "3 Ge (1 at 2.89 and 2 at 3.08 Å), 2 Bi at 3.35 Å and 4 Y (1 at 3.46, 2 at 3.55 and 1 at 3.69 Å)", "Ge": "8 Y (2 at 2.89, 2 at 3.01 and 4 at 3.08 Å)", "Bi": "10 Y (8 at 3.35 and 2 at 3.41 Å)"}, "shortest_distances_of_other_pairs_Å": {"Ge–Ge": 3.39}, "lowest_mixture_of_other_formulas": [{"formula": "Y5Ge3", "space_group": "P6_3/mcm", "share_of_atoms": 0.5, "formation_energy_eV_per_atom": -0.927, "structure_is_from": "the Materials Project"}, {"formula": "Y5GeBi2", "space_group": "Pnma", "share_of_atoms": 0.5, "formation_energy_eV_per_atom": -0.909, "structure_is_by_analogy": true}], "energy_above_that_mixture_meV_per_atom": 36}, "structure": {"cell": {"a": 7.917, "c": 13.659}, "sites": [["Y", "4c", 0, 0, 0], ["Y", "16l", 0.1544, 0.6544, 0.1397], ["Ge", "8h", 0.3486, 0.8486, 0], ["Bi", "4a", 0, 0, 0.25]], "relaxed_in": "r²SCAN", "before_relaxation": {"source": "a calculated one from the Alexandria database", "space_group": "I4/mcm", "cell": {"a": 7.949, "c": 13.609}, "sites": [["Y", "4c", 0, 0, 0], ["Y", "16l", 0.1537, 0.6537, 0.1399], ["Ge", "8h", 0.3497, 0.8497, 0], ["Bi", "4a", 0, 0, 0.25]]}}, "notes_on_the_results": {"notes": ["DFT often gives a metal weak moments that the real one lacks, so this one's may not be real."]}, "run_times": {"relaxation_and_ground_state": ["The learned potential PET-MAD, first guess at the structure, which DFT may not use (16 atoms): 13 s on 4 vCPUs (AMD EPYC).", "Our DFT code, r²SCAN single point, 2 runs (16 atoms): 22 s (5×5×5 k-mesh, light settings) and 30 s (3×3×3 k-mesh, spin-polarised) on 4 vCPUs (Intel Xeon).", "Our DFT code, r²SCAN single point, 9 runs (spin-polarised): from 17 s (16 atoms, 5×5×5 k-mesh, light settings) to 2.4 min (32 atoms, 64 k-points, light settings) on 16 vCPUs (Intel Xeon), summing to 8.9 min.", "Our DFT code, r²SCAN relaxation, 4 runs (spin-polarised): from 36 s (16 atoms, 5×5×5 k-mesh, 5 steps) to 5.6 min (32 atoms, 60 k-points, 4 steps) on 16 vCPUs (Intel Xeon), summing to 14 min.", "Our DFT code, r²SCAN single point with band energies (16 atoms, 200 k-points, bands at 70 k-points, spin-polarised): 68 s on 16 vCPUs (Intel Xeon).", "Our DFT code, r²SCAN single point with density of states (16 atoms, 75 k-points, 600-point k-mesh for the density of states, spin-polarised): 27 s on 16 vCPUs (Intel Xeon).", "Our DFT code, r²SCAN+SOC single point with density of states (16 atoms, 75 k-points, 600-point k-mesh for the density of states): 89 s on 16 vCPUs (Intel Xeon).", "Together these used 7.1 vCPU-hours."]}}